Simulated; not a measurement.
{"formula": "TlPuTeO6", "space_group": "Ima2", "property": "relaxed structure and formation energy", "method": {"name": "r²SCAN+U (U = 1 eV on Pu)", "program": "dft", "known_error": "On 18 oxides and halides of Np and Pu in our tests, each left out of the fit of its elements' energies, it missed measured formation enthalpies by 0.04 eV per atom on average, but, partly against estimated enthalpies, it put some halides 0.05 to 0.27 too low."}, "notes": ["A learned potential took the relaxation's first steps, and DFT finished it. No distortion of lower symmetry was looked for, except any that an order of spins or orbitals brings, so the crystal may be unstable against one.", "The values with spin–orbit coupling rest on a further run, with no atom moved and the spins started along c. All the others leave it out.", "The hull is built from a list of measured and predicted phases of these elements, in the same method. Most of those were relaxed by a learned potential and then loosely by DFT, which in a few left the potential's cell as it was.", "The energies of the metals with a U, and of O₂, F₂ and Cl₂, each have a shift that is fitted to measured formation enthalpies.", "The density takes Pu's mass number as 244.", "A label such as O1 counts that element's sites, in the structure's order.", "The formation energy is relative to hcp Tl, Pu's fitted energy, trigonal Te and O₂'s fitted energy.", "Our list of phases has no other structure of this formula, so none was compared.", "The moments on plutonium are the spins alone, without the orbital moment, which opposes the spin and is usually as large or larger. The real moments on plutonium, and their order, may be quite different, or they may vanish.", "Plutonium has no stable isotope, so this crystal is radioactive.", "The formation energy isn't corrected for spin–orbit coupling.", "In our tests on NpO₂ and PuO₂, the gap in r²SCAN+U was 0.9 to 1.4 eV too narrow (against the measured gaps in McCleskey et al., J. Appl. Phys. 113, 013515, 2013).", "r²SCAN+U can choose the wrong magnetic order, or give one to a crystal that really has none."], "caution": "Some of these results are doubtful; see the notes after them.", "values": {"formation_energy_eV_per_atom": -1.829, "energy_above_hull_meV_per_atom": 96, "band_gap_eV": 1.42, "gap_is_direct": false, "least_direct_gap_eV": 1.55, "density_g_per_cm3": 7.22, "volume_Å3_per_atom": 17.17, "magnetic_order": "antiferromagnetic", "kind_of_order_is_decided_in_this_method": true, "net_moment_μB_per_formula_unit": 0.0, "band_gap_with_spin_orbit_eV": 1.35, "dimensions_of_bonding": 3, "is_polar": true, "nearest_neighbours_Å": {"Te–O": 1.9, "Pu–O": 2.07, "Tl–O": 2.76}, "neighbours": {"Tl": "6 O (2 at 2.76 and 4 at 3.16 to 3.25 Å, the nearest two 104° apart) [5 more O at 3.73 to 3.79 Å]", "Pu": "6 O (2 at 2.07, 2 at 2.14 and 2 at 2.16 Å) [PuO₆ octahedron]", "Te": "6 O (2 at 1.90, 2 at 1.92 and 2 at 1.96 Å) [TeO₆ octahedron, angles 85 to 95°]", "O1": "2 Te at 1.96 Å (141° apart) and 2 Tl at 3.16 and 3.17 Å", "O2": "2 Pu at 2.07 Å (139° apart)", "O3": "1 Te at 1.90 Å, 1 Pu at 2.14 Å and 1 Tl at 3.25 Å", "O4": "1 Te at 1.92 Å, 1 Pu at 2.16 Å and 1 Tl at 2.76 Å"}, "shortest_distances_of_other_pairs_Å": {"Pu–Pu": 3.89, "Tl–Pu": 3.99}, "lowest_mixture_of_other_formulas": [{"formula": "PuO2", "space_group": "Fm-3m", "share_of_atoms": 0.333, "formation_energy_eV_per_atom": -3.613, "structure_is_from": "the Materials Project"}, {"formula": "Tl2TeO6", "space_group": "P321", "share_of_atoms": 0.333, "formation_energy_eV_per_atom": -1.047, "structure_is_from": "the Materials Project"}, {"formula": "TlTe2O6", "space_group": "C2/m", "share_of_atoms": 0.333, "formation_energy_eV_per_atom": -1.118, "structure_is_by_analogy": true}], "energy_above_that_mixture_meV_per_atom": 96}, "structure": {"cell": {"a": 7.384, "b": 10.763, "c": 7.777}, "sites": [["Tl", "4b", 0.25, 0.1581, 0], ["Pu", "4b", 0.25, 0.7477, 0.1429], ["Te", "4a", 0, 0, 0.3909], ["O", "4b", 0.25, 0.06, 0.3827], ["O", "4b", 0.25, 0.683, 0.394], ["O", "8c", 0.0429, 0.6209, 0.0641], ["O", "8c", 0.0444, 0.6187, 0.7117]], "relaxed_in": "r²SCAN+U (U = 1 eV on Pu)", "before_relaxation": {"source": "a calculated one from the Alexandria database", "space_group": "Imma", "cell": {"a": 7.465, "b": 7.816, "c": 10.875}, "sites": [["Tl", "4e", 0, 0.25, 0.5751], ["Pu", "4a", 0, 0, 0], ["Te", "4c", 0.25, 0.25, 0.25], ["O", "4e", 0, 0.25, 0.3142], ["O", "4e", 0, 0.25, 0.9346], ["O", "16j", 0.2039, 0.0721, 0.1284]]}}, "notes_on_the_results": {"notes": ["The crystal's relaxation began in space group Imma with 18 atoms in the primitive cell, and didn't keep that symmetry.", "Through its 6 O, Tl shares edges with 2 Pu and 4 Te, and corners with 2 Tl (Tl–O–Tl 87°). Through its 6 O, Pu shares edges with 2 Tl, and corners with 2 Pu (Pu–O–Pu 139°) and 4 Te. Through its 6 O, Te shares edges with 4 Tl, and corners with 4 Pu and 2 Te (Te–O–Te 141°).", "The pattern of the opposed spins is in doubt, since the order that was lowest in rougher runs seems to lack a change of structure by which the ground state gained.", "Occupations of the f shells' natural orbitals, out of 1 for each spin, with U = 1 eV on Pu: Pu, majority 0.98 × 3, 0.36, 0.29, 0.24, 0.02 and minority 0.23, 0.21, 0.16, 0.08, 0.07 × 2, 0.00. These 5f orbitals are found without spin–orbit coupling, which would mix them, so the real states are combinations of them.", "The electrons with a U may settle in several states, and this is the lowest that a search found in this cell. The orbitals with a U have less symmetry than the starting structure, and the atoms were free to follow. An order of f orbitals can distort a crystal far more here than it really does.", "The band gap is indirect, from the zone-boundary point k = (0, 0.5, 0.5) to the zone-boundary point k = (0, 1, 0). The least direct gap lies at the zone-boundary point k = (0, 1, 0). Here k is in the reciprocal axes of the conventional cell."]}, "run_times": {"relaxation_and_ground_state": ["The learned potential PET-OMat, first guess at the structure, which DFT may not use (18 atoms): 8 s on 4 vCPUs (AMD EPYC).", "r²SCAN+U single point, 10 runs (18 atoms): from 41 s (48 k-points, light settings) to 6.5 min (3×3×3 k-mesh, spin-polarised) on 4 vCPUs (Intel Xeon), summing to 21 min.", "r²SCAN+U single point, 46 runs (spin-polarised): from 26 s (36 atoms, 24 k-points, light settings) to 6.3 min (18 atoms, 192 k-points) on 16 vCPUs, summing to 71 min.", "r²SCAN+U search for the lowest filling of the orbitals, 4 runs (spin-polarised, light settings): from 2.9 min (36 atoms, 4 k-points) to 11 min (18 atoms, 12 k-points) on 4 vCPUs (Intel Xeon), summing to 24 min.", "r²SCAN+U relaxation, 21 runs (spin-polarised): from 89 s (18 atoms, 4×4×4 k-mesh, 2 steps) to 57 min (36 atoms, 120 k-points, 2 steps) on 16 vCPUs (Intel Xeon), summing to 4.9 h.", "r²SCAN+U relaxation, 3 runs (spin-polarised): from 15 min (36 atoms, 120 k-points, 2 steps) to 79 min (72 atoms, 60 k-points, 2 steps) on 32 vCPUs (Intel Xeon), summing to 2.5 h.", "r²SCAN+U relaxation, with its SCF unconverged, 3 runs (spin-polarised): from 10 min (36 atoms, 120 k-points) to 91 min (72 atoms, 60 k-points) on 16 vCPUs (Intel Xeon), summing to 1.9 h.", "r²SCAN+U relaxation, unconverged (36 atoms, 18 k-points, spin-polarised, 30 steps): 25 min on 16 vCPUs (Intel Xeon).", "r²SCAN+U single point with band energies, 3 runs (18 atoms, spin-polarised): from 53 s (3×3×3 k-mesh, bands at 14 k-points) to 3.1 min (5×5×5 k-mesh, bands at 115 k-points) on 16 vCPUs (Intel Xeon), summing to 7.0 min.", "r²SCAN+U+SOC single point with band energies (18 atoms, 3×3×3 k-mesh, bands at 14 k-points): 16 min on 16 vCPUs (Intel Xeon).", "Together these used 222 vCPU-hours."]}}